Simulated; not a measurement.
{"formula": "C14H8CuN6O2", "space_group": "P-1", "property": "electric field gradients and quadrupole couplings", "method": {"name": "r²SCAN+rVV10", "program": "dft", "known_error": "In our tests on 74 crystals, none a known magnet or with a U, 83 quadrupole couplings lay typically 10% from the measured ones, but small ones can be far off, and in four salts with nearly degenerate d orbitals Fe's Mössbauer splittings were mostly 1.6 to 3 times too large."}, "notes": ["The gradients are for atoms at rest. Vzz is the tensor's principal value of largest size. A coupling is the size of eQVzz/h, for the isotope's tabulated quadrupole moment Q (Stone, IAEA, INDC(NDS)-0833, 2021). A site's number counts its element's sites in the structure's order.", "The gradients are those of the magnetic state, whose order, uneven filling of the orbitals or slight distortion can give a site a gradient or an asymmetry that the structure's symmetry forbids. Where it makes a site's atoms differ, the largest is given. An NQR line leaves out the hyperfine field of that order, which would split it.", "Our tests had no ²H, and no ¹⁴N in a molecule. Where water or a CH₃, NH₃ or NH₄ group turns, a measured coupling is an average, and can be far smaller.", "The remaining notes are on the crystal's structure and ground state.", "Without a U, the gap in r²SCAN+rVV10 of a compound with moments on an open d shell can be several times too narrow.", "r²SCAN+rVV10 can choose the wrong magnetic order, or give one to a crystal that really has none."], "caution": "Some of these results are doubtful; see the notes after them.", "values": {"sites": {"Cu": {"Vzz_1e21_V_per_m2": 2.49, "asymmetry": 0.86, "Vzz_axis": "at 88° to its shortest bond (to N)", "isotope": "63Cu", "quadrupole_coupling_size_MHz": 13.2, "highest_NQR_line_MHz": 7.38}, "C1": {"Vzz_1e21_V_per_m2": 2.76, "asymmetry": 0.27}, "C2": {"Vzz_1e21_V_per_m2": -2.19, "asymmetry": 0.95}, "C3": {"Vzz_1e21_V_per_m2": 4.14, "asymmetry": 0.05}, "C4": {"Vzz_1e21_V_per_m2": 3.32, "asymmetry": 0.95}, "C5": {"Vzz_1e21_V_per_m2": 3.1, "asymmetry": 0.19}, "C6": {"Vzz_1e21_V_per_m2": 1.62, "asymmetry": 0.2}, "C7": {"Vzz_1e21_V_per_m2": -3.34, "asymmetry": 0.03}, "O": {"Vzz_1e21_V_per_m2": -20.1, "asymmetry": 0.93, "isotope": "17O", "quadrupole_coupling_size_MHz": 12.4, "highest_NQR_line_MHz": 3.32}, "N1": {"Vzz_1e21_V_per_m2": -5.09, "asymmetry": 0.27, "isotope": "14N", "quadrupole_coupling_size_MHz": 2.52, "highest_NQR_line_MHz": 2.05}, "N2": {"Vzz_1e21_V_per_m2": -7.63, "asymmetry": 0.13, "isotope": "14N", "quadrupole_coupling_size_MHz": 3.77, "highest_NQR_line_MHz": 2.95}, "N3": {"Vzz_1e21_V_per_m2": -8.17, "asymmetry": 0.26, "isotope": "14N", "quadrupole_coupling_size_MHz": 4.04, "highest_NQR_line_MHz": 3.29}, "H1": {"Vzz_1e21_V_per_m2": 2.8, "asymmetry": 0.08, "isotope": "2H", "quadrupole_coupling_size_MHz": 0.193, "highest_NQR_line_MHz": 0.149}, "H2": {"Vzz_1e21_V_per_m2": 2.86, "asymmetry": 0.04, "isotope": "2H", "quadrupole_coupling_size_MHz": 0.198, "highest_NQR_line_MHz": 0.15}, "H3": {"Vzz_1e21_V_per_m2": 2.74, "asymmetry": 0.08, "isotope": "2H", "quadrupole_coupling_size_MHz": 0.189, "highest_NQR_line_MHz": 0.145}, "H4": {"Vzz_1e21_V_per_m2": 2.79, "asymmetry": 0.05, "isotope": "2H", "quadrupole_coupling_size_MHz": 0.193, "highest_NQR_line_MHz": 0.147}}}, "structure": {"cell": {"a": 4.139, "b": 6.821, "c": 11.283, "alpha": 89.35, "beta": 91.1, "gamma": 101.81}, "sites": [["Cu", "1a", 0, 0, 0], ["C", "2i", 0.0158, 0.2229, 0.6554], ["C", "2i", 0.0606, 0.127, 0.7623], ["C", "2i", 0.1288, 0.6111, 0.3429], ["C", "2i", 0.1717, 0.648, 0.1328], ["C", "2i", 0.2189, 0.5431, 0.2353], ["C", "2i", 0.2302, 0.9612, 0.7726], ["C", "2i", 0.3583, 0.8771, 0.6746], ["O", "2i", 0.4765, 0.7807, 0.9019], ["N", "2i", 0.0385, 0.8109, 0.1337], ["N", "2i", 0.2828, 0.8992, 0.8821], ["N", "2i", 0.4599, 0.7998, 0.5967], ["H", "2i", 0.0953, 0.1678, 0.5735], ["H", "2i", 0.1748, 0.536, 0.4246], ["H", "2i", 0.2512, 0.6067, 0.0474], ["H", "2i", 0.331, 0.4137, 0.2296]], "relaxed_in": "r²SCAN+rVV10", "starting_structure": "a measured one from the Crystallography Open Database"}, "ground_state": {"method": "r²SCAN+rVV10", "program": "dft", "energy_above_hull_meV_per_atom": 386, "magnetic_order": "ferromagnetic", "kind_of_order_is_decided_in_this_method": false}, "notes_on_the_results": {"notes": ["By Löwdin's projections, Cu's d orbitals hold 9.39 electrons, and dxy + dx²−y² − (dxz + dyz)/2 − dz² is +0.21, with z along the axis of Vzz. These counts move charge from anions to cations, so they compare only between sites with like neighbours, and to about 0.03 electron. A positive imbalance makes Vzz more positive, but uneven p orbitals, which aren't counted, often outweigh it.", "Where the asymmetry is near 1, Vzz's sign and axis say little.", "The remaining notes are on the crystal's structure and ground state.", "The magnetic order is undecided, since the lowest states are too close to rank with confidence.", "The gap depends on the order: in r²SCAN+rVV10 and on the same k-points, another state, with opposed spins and no net moment, has a gap that is 0.07 eV wider."]}, "run_times": {"this_property": ["r²SCAN+rVV10 single point with electric field gradients (31 atoms, 144 k-points, spin-polarised): 44 s on 16 vCPUs (AMD EPYC).", "r²SCAN+rVV10 single point (31 atoms, 144 k-points, spin-polarised): 63 s on 16 vCPUs (AMD EPYC).", "Together these used 29 vCPU-minutes."]}}